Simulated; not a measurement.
{"formula": "Ba2MgS3", "space_group": "Pnma", "property": "band gap under pressure", "method": {"name": "r²SCAN+rVV10, from cells of slightly less and more volume with the shape and atoms relaxed, at 0 K", "program": "dft", "known_error": "In our tests of r²SCAN on nine mostly stiff crystals without moments, the gap's dE/d ln V was on average 1.0 eV from the measured one and its dE/dP 7 meV per GPa, though a soft crystal's error per GPa can be many times that."}, "notes": ["The remaining notes are on the crystal's structure and ground state.", "The gap in r²SCAN+rVV10 is typically 20 to 30% too narrow, by our tests."], "structure": {"cell": {"a": 8.872, "b": 4.317, "c": 17.153}, "sites": [["Ba", "4c", 0.0823, 0.25, 0.2136], ["Ba", "4c", 0.2335, 0.25, 0.9547], ["Mg", "4c", 0.1233, 0.25, 0.6306], ["S", "4c", 0.0043, 0.25, 0.4011], ["S", "4c", 0.1785, 0.25, 0.7705], ["S", "4c", 0.3722, 0.25, 0.5722]], "relaxed_in": "r²SCAN+rVV10", "starting_structure": "a calculated one from the Open Quantum Materials Database"}, "values": {"gap_slope_with_pressure_meV_per_GPa": -36.5, "gap_slope_with_log_volume_eV": 1.73, "least_direct_gap_slope_with_log_volume_eV": 1.73, "hydrostatic_bulk_modulus_GPa": 47.6}, "ground_state": {"method": "r²SCAN+rVV10", "program": "dft", "energy_above_hull_meV_per_atom": 0, "band_gap_eV": 2.64, "magnetic_order": "none"}, "notes_on_the_results": {"notes": ["With 2% less and more volume (steps of 0.02 in ln V), and the shape and atoms relaxed, the pressure changes by +1.00 and −0.91 GPa, which is a bulk modulus of 47.6 GPa. Each 1% of volume changes a by 0.36%, b by 0.28% and c by 0.36%.", "The r²SCAN+rVV10 gap changes by −35 meV when squeezed and by +34 meV when stretched, so dE/d ln V is 1.73 eV and dE/dP is −36.5 meV per GPa.", "The gap stays direct, so the least direct gap has nearly the same slope.", "The remaining notes are on the crystal's structure and ground state.", "An estimate puts this formula's other structure higher. It rests on a stored DFT result in the DFT code's r²SCAN, shifted by a fit to the scale of the DFT code's r²SCAN+rVV10. Only the shift depends on a structure that a learned potential relaxed."]}, "run_times": {"this_property": ["r²SCAN+rVV10 relaxation in a fixed cell, 6 runs (24 atoms, 72 k-points): from 20 s (3 steps) to 33 s (4 steps) on 16 vCPUs (AMD EPYC), summing to 2.5 min.", "r²SCAN+rVV10 single point with band energies, 3 runs (24 atoms, 16 k-points, bands at 44 k-points): 13 to 17 s each on 16 vCPUs (AMD EPYC), summing to 46 s.", "Together these used 53 vCPU-minutes."]}}